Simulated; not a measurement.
{"step": "(CH3)2NNH2* → N(CH3)2* + NH2*", "covered_by": "(EtCp)*, 3 in the cell, or 1.9 a nm²", "abbreviations": {"EtCp": "ethylcyclopentadienyl, C7H9"}, "face": "Rh(111)", "about": "Part of a network of reactions for the thermal atomic layer deposition of Rh on itself. The slab was cut from the crystal at rev-vdW-DF2's lattice (a = 3.811 Å), and is 6.6 Å thick, with its lowest 50% of atoms held. In rev-vdW-DF2's tests of this slab with Cl, CO and an adatom, a finer k-mesh than the energies' moved an energy of adsorption by up to 0.01 eV (0.6%), a wider cell (where the site was the same) by 0.04 eV (2.1%), and more held layers by 0.06 eV (3.0%), where the percentages are of those energies' mean size. The clean slab has no moment in rev-vdW-DF2, but r²SCAN+rVV10 has a magnetic state that is 3 meV an atom lower, which isn't used.", "method": "Plane-wave PAW DFT in our DFT code. rev-vdW-DF2 made the structures and vibrations, from starts that learned potentials proposed, and r²SCAN+rVV10, optB88-vdW and RPBE are single points on those structures. optB88-vdW is close kin to rev-vdW-DF2, so their agreement shows little. RPBE has no dispersion, so it binds large fragments too weakly, to the slab and to each other. A star marks what is adsorbed. Energies are electronic, with no zero-point energy unless they say so. PET-MAD ran with D3 dispersion. The slab is Rh100, with its lowest 50 atoms held, in a cell of 1.57 nm² by 25 Å, with a dipole correction. Its k-mesh is 2×2 shifted for structures and 3×3 for energies, which are extrapolated from a Gaussian smearing of 0.2 eV. Each energy had a search for lower electronic states. rev-vdW-DF2's also tested for a magnet, and the other methods have spin only where it found one. In a bond or a structure the slab's atoms are marked (s) and the layer's (l), and z is from the slab's highest atom under the layer alone. Atoms count as bonded within 1.22 times the sum of their covalent radii plus 0.1 Å, and hollows of different stacking aren't told apart. Wavenumbers are with the slab held still, so by the reduced mass the stretch of a bond to one of its atoms is too low, by up to about half where that atom is much the lighter. The layer is held still too, so the stretch of a heavy atom's bond to one of its light atoms can be several times too low. The layer's copies are spectators, and whatever the equation names is added to them. Every structure has that same count, which stay whole on the slab but are arranged anew, and its energy is taken against the layer alone, as its own search arranged it, which needn't be the lowest way. What is added can squeeze the spectators into the rest of a small cell, which can cost more than on a wide face at this coverage. Only a metal atom that is added, bare or in a complex, may bond to spectators, and not if one of its ligands is their like. Any other bond to one counts as another species, and so as another step. Whether such a layer would form, or last at a process's temperature, isn't tested here. Each reactant and product is at its lowest found, in a cell of its own with the whole layer.", "the_layer_alone_in_rev-vdW-DF2": {"copies_by_their_bonds": {"C to 1 Rh (×5)": 3}}, "search": "The learned potential PET-MAD began 18 scans and 40 guesses with the bonds half made, tried tops in 64 further arrangements of the spectators, and refined the lowest. DFT tried 3 of its lowest paths, and a lower one may exist. Moves between sites, of the spectators too, are taken to be faster than the step.", "known_errors": ["Against 15 barriers of small molecules on Ru, Rh, Ir and NiAl, derived from measurements (three are those of functionals that match molecular beams, one of them RPBE), the mean absolute error was 0.41 eV (46% of the mean size) in rev-vdW-DF2, 0.50 (55%) in r²SCAN+rVV10, 0.35 (39%) in optB88-vdW and 0.16 (18%) in RPBE. On average rev-vdW-DF2 put the 7 from the gas 0.56 eV (77%) too low, the 5 splittings on the surface 0.29 eV (31%) too low and the 3 recombinations 0.28 eV (22%) too high. In rev-vdW-DF2, 29 differences between them of over 0.2 eV (0.87 on average) were 58% off, and 86% had the right sign. So rev-vdW-DF2 missed our pass mark (0.2 eV and 25%, with differences under 50% off and 85% right in sign). RPBE met it. Trends between faces are barely tested. No measured case had a halogen, a precursor or a large ligand, or was on Mo or a silicide.", "That check is of clean faces. Among spectators only two values were checked, water's binding among O on Ru and CO's barrier to burning among O on Rh (with 0.44 of a layer, against the measured 0.5), and the mean absolute error was 0.18 eV (20% of the mean size) in rev-vdW-DF2, 0.33 (37%) in r²SCAN+rVV10, 0.18 (21%) in optB88-vdW and 0.27 (30%) in RPBE. These are too few for a pass.", "A lower arrangement may exist. A fragment that is no step's reactant has seldom had such a start.", "Of 161 random states and tops on covered faces, a search twice as long from another seed found one lower by over 0.1 eV for 29 (18%), by 1.12 eV at most, and only a higher one for 25. It found one for 1 of the 2 that had none.", "In 14 random cases with no spin in the narrower cells, VASP's r²SCAN+rVV10 gave the saddles' heights over their two ends within 0.008 eV of this program's on average (1.0% of their mean size), and 0.04 eV at worst."], "outcome": "The top is a saddle that was converged on DFT's forces, with a negative curvature along its mode. DFT relaxations from its two sides gave the structures before and after it. Those could stop at 0.05 eV/Å, so either may be a shelf and no true minimum.", "top_above_the_reactants_eV": {"covered": {"rev-vdW-DF2": 0.3, "r²SCAN+rVV10": 0.4, "optB88-vdW": 0.26, "RPBE": 0.3, "range": "0.14 eV, 44% of their mean size (0.14 eV without RPBE)"}, "clean": {"rev-vdW-DF2": 0.38, "r²SCAN+rVV10": 0.48, "optB88-vdW": 0.33, "RPBE": 0.33}}, "top_above_the_free_molecule_eV": {"covered": {"rev-vdW-DF2": -0.88, "r²SCAN+rVV10": -0.96, "optB88-vdW": -1.0, "RPBE": 0.31, "range": "1.31 eV, 166% of their mean size (0.12 eV without RPBE)", "signs": "differ, but only by RPBE's"}, "clean": {"rev-vdW-DF2": -1.32, "r²SCAN+rVV10": -1.5, "optB88-vdW": -1.4, "RPBE": -0.03}}, "rise_of_the_top_from_the_clean_face_eV": {"rev-vdW-DF2": 0.44, "r²SCAN+rVV10": 0.54, "optB88-vdW": 0.4, "RPBE": 0.34, "range": "0.20 eV, 47% of their mean size (0.14 eV without RPBE)", "signs": "agree"}, "rates": {"about": "By transition-state theory, at kT/h over the highest in free energy of the top and the two sides, with no tunnelling, diffusion or count of equivalent paths. Where two fragments meet, a constant is per site, and is to be multiplied by both coverages. The adsorbate's atoms vibrate harmonically on a rigid slab, with imaginary modes and those under 50 cm⁻¹ raised to that, which understates the entropy of what is loosely bound. They leave out the layer's own vibrations and the entropy of its arrangements. The products apart have no energy here, so no rise to them is counted.", "°C": [200, 300, 400], "forward": {"rev-vdW-DF2_zero_point_change_to_the_top_eV": -0.1, "rev-vdW-DF2_prefactor_over_the_top_at_300_°C_per_s": "7.8e+12", "log10_rate_constant_per_s": {"rev-vdW-DF2": [10.7, 11.1, 11.5], "r²SCAN+rVV10": [9.7, 10.3, 10.7], "optB88-vdW": [11.2, 11.5, 11.8], "RPBE": [10.7, 11.1, 11.5], "range": [1.5, 1.2, 1.1], "range_without_RPBE": [1.5, 1.2, 1.1]}}, "from_the_gas": {"about": "Of an ideal gas that is trapped at every collision, and then either leaves or takes this step, on 15 sites a nm². It assumes a free way to where the path begins, which may be a ready hole in the layer, so the real chance may be orders of magnitude lower.", "collisions_per_site_and_s_at_10_Pa": [10000.0, 9500.0, 8700.0], "log10_chance_per_collision_if_the_way_in_is_free": {"rev-vdW-DF2": [0.0, 0.0, 0.0], "r²SCAN+rVV10": [0.0, 0.0, 0.0], "optB88-vdW": [0.0, 0.0, 0.0], "RPBE": [-8.1, -7.4, -6.9], "range": [8.1, 7.4, 6.9], "range_without_RPBE": [0.0, 0.0, 0.0]}}}, "in_rev-vdW-DF2": {"apart": {"(CH3)2NNH2*": "N to 1 Rh (×2)", "NH2*": "N to 2 Rh"}, "along_the_path": {"before": {"eV_against_the_top_on_the_structures_mesh": -0.31, "parting_N5–N10_Å": 1.48, "bonded": "N to 1 Rh (×2)"}, "top": {"eV_against_the_top_on_the_structures_mesh": 0.0, "parting_N5–N10_Å": 1.95, "bonded": "N to 1 Rh (×2)"}, "after": {"eV_against_the_top_on_the_structures_mesh": -0.92, "parting_N5–N10_Å": 4.18, "bonded": "N to 1 Rh; N to 2 Rh"}}, "at_the_top": {"bonds_to_the_slab_Å": {"N5–Rh(s)": [2.05], "N10–Rh(s)": [1.97]}, "own_bonds_Å": {"C1–N5": 1.46, "N5–C6": 1.46}, "bader_charge_e": -0.07, "bader_charges_e": {"C1": 0.3, "N5": -0.73, "C6": 0.3, "N10": -0.77}, "work_function_eV": {"the_layer_alone": 3.77, "with_it": 3.44}, "wavenumbers_cm-1": "269i 76 111 149 212 222 260 282 309 346 475 503 577 761 812 880 993 1045 1091 1147 1178 1357 1374 1391 1404 1407 1417 1431 2854 2857 2925 2929 2954 2954 3293 3412", "to_the_nearest_spectators_Å": ["H3–H(l) 2.13", "H8–H(l) 2.40", "H12–H(l) 2.59"], "structure_Å": "C1 0.00 0.00 2.73; H2 0.56 0.78 2.19; H3 0.67 -0.87 2.84; H4 -0.28 0.35 3.74; N5 -1.18 -0.38 1.97; C6 -2.08 -1.23 2.75; H7 -3.02 -1.36 2.20; H8 -1.62 -2.22 2.87; H9 -2.26 -0.79 3.75; N10 -2.16 1.29 1.83; H11 -1.54 1.93 2.34; H12 -3.01 1.08 2.38; Rh(s) -1.00 -0.74 -0.04; Rh(s) -2.34 1.55 -0.12; H(l) 1.86 -2.59 2.42; H(l) -2.84 -4.21 2.32; H(l) -5.33 -0.04 2.42"}}, "notes": ["Some of the clean face's values are from a cell of another width."], "doubts": ["The barrier to getting through the layer from the gas has no estimate here, and may be what limits this step."], "run_times": ["a search for a fragment's layers with the learned potential PET-MAD (196 atoms): 5,414 s on 16 vCPUs (AMD EPYC).", "anneals by molecular dynamics, and relaxations with a learned potential, and not DFT (148 atoms): 151 s on one shared H100.", "relaxations with a learned potential, and not DFT (148 atoms): 2 s on one shared H100.", "rev-vdW-DF2 relaxation of a slab in our DFT code, 4 runs (148 atoms): 280 to 813 s each on 16 vCPUs (AMD EPYC).", "rev-vdW-DF2 single point on a slab in our DFT code, with a search for lower electronic states, 4 runs (148 to 160 atoms): 108 to 1,848 s each on 16 vCPUs (AMD EPYC, Intel Xeon).", "a search for a fragment's poses with the learned potential PET-MAD (112 atoms): 608 s on 16 vCPUs (AMD EPYC).", "a search for a step's saddles with the learned potential PET-MAD, 2 runs (112 to 160 atoms): 1,570 to 1,700 s each on 16 vCPUs (Intel Xeon).", "a search for a fragment's poses among spectators with the learned potential PET-MAD (160 atoms): 765 s on 16 vCPUs (AMD EPYC).", "rev-vdW-DF2 search for a saddle and its ends in our DFT code, with the learned potential PET-MAD choosing the steps (160 atoms): 1,990 s on 16 vCPUs (AMD EPYC).", "r²SCAN+rVV10 single point on a slab in our DFT code, with a search for lower electronic states, 2 runs (148 to 160 atoms): 351 to 562 s each on 16 vCPUs (AMD EPYC).", "optB88-vdW single point on a slab in our DFT code, with a search for lower electronic states, 2 runs (148 to 160 atoms): 122 to 185 s each on 16 vCPUs (AMD EPYC).", "RPBE single point on a slab in our DFT code, with a search for lower electronic states, 2 runs (148 to 160 atoms): 101 to 149 s each on 16 vCPUs (AMD EPYC).", "rev-vdW-DF2 force constants of an adsorbate by finite differences in our DFT code, 2 runs (160 atoms): 1,331 to 1,498 s each on 16 vCPUs (AMD EPYC)."]}